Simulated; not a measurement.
{"material": "amorphous SiO₂/largely crystalline HfO₂ with an oxide layer of 75% Ba and 25% B", "family": "dipole layers between amorphous silica and largely crystalline hafnia", "design": {"dopant": "B", "codopant": "Ba", "share": 75}, "added_cations_1e14_per_cm2": {"B": 1.81, "Ba": 5.44}, "method": "Learned potentials made this structure. NEP89 quenched the two films, and PET-MAD relaxed them, and then, with every mass set to 25 u, melted the middle of the stack at 5000 K, held it at 3200 K for 4.5 ps, cooled it to 1400 K in 9 ps and then to 100 K, and relaxed it. r²SCAN at 500 eV (PAW, Γ point, dipole correction) then relaxed it for up to 12 steps, towards 0.12 eV/Å. Atoms tagged 0 stayed where the potentials put them, and those tagged 2 moved as one body. The undoped stacks' and crystalline oxides' values were calculated beforehand in the DFT code, with the same PAW files. A threshold shift is the vacuum step of a blank, which is the same stack with a layer of HfO₂, less this stack's.", "check_against_measurements": "This method missed its check: for six elements, differences between mean shifts were 0.32 V off, where 0.25 was allowed and predicting no change gives 0.44. That supports a large change's direction, and not its size. The other quantities are unchecked. No measured shift was compared for B. No measured shift was compared for Ba.", "limits": "There is no silicon channel, gate metal or fixed charge, and the layer was put at the interface by hand. The potentials have no explicit long-range electrostatics. PET-MAD's energies favour large dipoles more than r²SCAN's do, so it probably exaggerates differences between layers. The slab's free faces can set its gap. The melt's height is fixed by an assumed volume for each oxide, which the added thickness mostly repeats.", "note": "This is one small glass. Its step scatters from glass to glass by 0.6 to 1.2 V, depending on the layer, so only the mean of many is a prediction. A state's shares are as the DFT code divides it among the atoms, and another division would give other shares.", "zero_of_the_shifts": "The blank only adds HfO₂ to HfO₂, which should shift nothing, yet its vacuum step lies 0.26 ± 0.05 V from that of the stack with no layer, for an unknown cause. So the zero of these shifts is unsure by about that much, and those from the blank were mostly more negative than the measured ones.", "threshold_shift_of_all_cells_V": {"mean": -1.201, "standard_error": 0.093, "cells": 127, "mean_from_the_stack_with_no_layer": -0.94}, "r2SCAN": {"vacuum_step_hafnia_less_silica_eV": -2.062, "slab_gap_eV": 3.514, "highest_filled_state_shares": {"Si": 0.04, "O": 0.93, "Hf": 0.0, "Ba": 0.03, "B": 0.0}, "lowest_empty_state_shares": {"Si": 0.0, "O": 0.4, "Hf": 0.6, "Ba": 0.0, "B": 0.0}, "threshold_shift_V": 0.553, "largest_force_left_eV_per_angstrom": 0.113, "dopants": {"B": {"effective_coordination_number": 2.97, "oxygen_bond_angstrom": 1.375, "share_of_its_oxygens_on_Si": 0.5, "share_of_its_oxygens_on_Hf": 0.5}, "Ba": {"effective_coordination_number": 4.98, "oxygen_bond_angstrom": 2.636, "share_of_its_oxygens_on_Si": 0.52, "share_of_its_oxygens_on_Hf": 0.56}}, "Si_O_Si_bridges": 41, "oxygens_on_one_Si": 14, "O_O_bonds": 0}, "structure_from_the_learned_potentials": {"cell_angstrom": [10.5, 10.5, 30.0], "elements": "Si O O O O O O Si O Si O O Si O Si Si O O O O O O O Si O Si Si Si O Si O O Si O Si O O O Si Si O O O O O O Si Si O O O O O O Si Si O O O O O Si Si O O O O Si O Si O Si O Hf Hf O Hf Hf Hf O O Hf Hf O O Hf Hf O Hf O O O O O O O Hf O Hf Hf O O O Hf O O O O O O Hf O O Hf O O O Hf O O O Hf O O O Hf O Hf O O O O O O O Hf Hf O Hf Hf O O O O O Ba Ba O Ba Ba B Ba O O O O B Ba O O O", "tags": "00010101010100010110011010101001110000010110100111100011001011001011111012222121222122121121212221111221221122111111122222211221112121211221211111111111111111111", "positions_angstrom": [[4.192, 7.309, 6.603], [10.113, 2.678, 7.279], [5.676, 0.878, 5.481], [5.214, 4.184, 12.41], [7.445, 2.252, 6.986], [8.022, 8.546, 11.519], [2.158, 2.069, 6.757], [6.633, 9.477, 11.463], [2.629, 6.923, 6.375], [0.606, 3.462, 15.037], [1.363, 6.406, 8.703], [3.731, 6.718, 12.898], [7.486, 5.762, 8.937], [6.693, 7.176, 8.824], [5.198, 10.013, 6.3], [7.702, 1.876, 10.496], [8.448, 8.192, 6.736], [7.629, 5.334, 10.441], [10.186, 7.641, 10.294], [10.499, 6.681, 6.336], [5.989, 3.708, 5.613], [3.616, 2.761, 10.872], [2.445, 7.964, 10.671], [3.377, 1.341, 7.553], [1.308, 1.546, 11.203], [1.363, 6.176, 7.076], [2.225, 8.916, 17.784], [5.959, 2.256, 6.363], [6.784, 1.021, 15.0], [1.162, 3.162, 7.439], [6.44, 9.789, 7.321], [10.14, 10.137, 10.834], [1.182, 6.995, 10.178], [8.7, 2.7, 11.496], [8.837, 1.728, 7.584], [5.156, 6.067, 6.243], [8.263, 9.516, 9.139], [6.666, 4.734, 7.983], [5.213, 7.354, 9.441], [0.493, 0.353, 12.024], [4.788, 8.552, 5.697], [5.292, 1.649, 12.733], [4.49, 6.271, 10.411], [4.737, 2.256, 7.463], [6.273, 2.654, 10.446], [1.644, 3.34, 8.995], [6.424, 5.077, 6.389], [5.649, 0.563, 13.887], [4.372, 0.246, 14.785], [1.768, 5.786, 11.183], [1.685, 4.605, 15.293], [8.926, 6.031, 8.254], [8.643, 1.626, 9.191], [3.774, 10.405, 6.969], [5.098, 2.83, 11.585], [9.183, 8.938, 10.388], [4.245, 7.67, 8.2], [7.83, 5.786, 5.888], [5.55, 8.641, 10.556], [1.404, 4.589, 6.752], [1.237, 9.867, 13.017], [9.374, 2.557, 12.953], [8.938, 6.659, 6.743], [8.978, 0.225, 6.971], [1.119, 8.502, 16.712], [2.813, 1.052, 9.05], [0.945, 2.092, 15.841], [2.302, 2.215, 10.079], [9.78, 0.982, 13.016], [3.197, 6.638, 11.403], [7.199, 0.42, 11.037], [8.029, 9.513, 7.529], [6.233, 7.829, 18.191], [9.491, 1.553, 24.092], [4.243, 9.386, 22.991], [0.744, 7.947, 24.516], [5.992, 1.551, 24.093], [0.628, 1.632, 17.804], [9.491, 6.802, 24.091], [4.309, 9.403, 20.931], [2.493, 8.27, 22.699], [7.74, 9.389, 22.995], [2.492, 6.799, 24.088], [4.023, 4.292, 20.879], [0.738, 5.507, 24.458], [0.742, 4.136, 22.99], [9.003, 5.925, 20.384], [7.737, 5.509, 24.465], [2.465, 10.27, 20.345], [0.661, 9.534, 20.954], [7.743, 2.701, 24.519], [9.992, 0.055, 18.456], [5.992, 3.022, 22.703], [5.915, 10.402, 19.126], [7.743, 7.951, 24.519], [4.241, 7.948, 24.517], [7.74, 4.139, 22.993], [1.145, 4.413, 20.784], [7.186, 6.275, 16.933], [5.943, 1.22, 20.52], [5.955, 2.98, 19.595], [2.492, 3.019, 22.698], [4.24, 2.698, 24.517], [4.423, 6.791, 17.923], [7.737, 0.26, 24.467], [9.48, 0.3, 22.508], [9.857, 2.964, 18.431], [8.472, 5.291, 18.456], [0.744, 2.698, 24.516], [2.487, 0.295, 22.506], [2.184, 6.293, 20.348], [7.799, 9.508, 20.847], [4.629, 6.85, 20.102], [2.458, 2.977, 20.114], [2.345, 8.316, 19.328], [5.239, 6.425, 16.121], [8.607, 7.348, 16.245], [0.742, 9.386, 22.991], [9.49, 8.274, 22.703], [5.987, 0.299, 22.507], [0.738, 0.257, 24.46], [4.242, 4.137, 22.99], [2.488, 5.545, 22.506], [2.273, 0.023, 18.189], [9.655, 4.103, 15.63], [5.992, 6.799, 24.092], [5.986, 5.548, 22.505], [5.811, 5.077, 20.294], [1.089, 1.451, 20.184], [5.805, 5.207, 18.323], [4.242, 0.256, 24.463], [7.094, 2.298, 17.065], [5.993, 8.272, 22.704], [3.84, 1.446, 20.371], [9.479, 5.549, 22.506], [7.922, 3.157, 18.742], [9.491, 0.162, 20.313], [9.491, 3.024, 22.703], [2.492, 1.55, 24.09], [6.076, 8.512, 20.054], [4.241, 5.506, 24.462], [2.726, 5.756, 18.545], [7.793, 4.296, 20.814], [0.277, 6.716, 19.943], [8.913, 1.126, 16.097], [6.901, 5.98, 12.546], [0.327, 5.968, 17.178], [8.229, 3.255, 13.912], [4.576, 1.117, 17.229], [4.082, 4.647, 14.584], [8.414, 4.056, 15.032], [9.64, 9.517, 15.185], [6.104, 9.68, 13.019], [7.394, 4.834, 15.442], [8.044, 1.625, 20.137], [0.255, 3.288, 13.434], [7.648, 1.492, 16.056], [3.024, 8.717, 14.348], [3.658, 8.524, 17.112], [2.339, 2.775, 18.2], [7.319, 6.875, 20.504]]}, "structure_after_r2SCAN": {"cell_angstrom": [10.5, 10.5, 30.0], "elements": "Si O O O O O O Si O Si O O Si O Si Si O O O O O O O Si O Si Si Si O Si O O Si O Si O O O Si Si O O O O O O Si Si O O O O O O Si Si O O O O O Si Si O O O O Si O Si O Si O Hf Hf O Hf Hf Hf O O Hf Hf O O Hf Hf O Hf O O O O O O O Hf O Hf Hf O O O Hf O O O O O O Hf O O Hf O O O Hf O O O Hf O O O Hf O Hf O O O O O O O Hf Hf O Hf Hf O O O O O Ba Ba O Ba Ba B Ba O O O O B Ba O O O", "tags": "00010101010100010110011010101001110000010110100111100011001011001011111012222121222122121121212221111221221122111111122222211221112121211221211111111111111111111", "positions_angstrom": [[4.192, 7.309, 6.603], [10.113, 2.678, 7.279], [5.676, 0.878, 5.481], [5.164, 4.259, 12.26], [7.445, 2.252, 6.986], [7.986, 8.634, 11.533], [2.158, 2.069, 6.757], [6.573, 9.523, 11.39], [2.629, 6.923, 6.375], [0.313, 3.841, 14.69], [1.363, 6.406, 8.703], [3.713, 6.748, 12.817], [7.486, 5.762, 8.937], [6.693, 7.176, 8.824], [5.198, 10.013, 6.3], [7.555, 1.917, 10.359], [8.448, 8.192, 6.736], [7.609, 5.376, 10.449], [10.16, 7.668, 10.311], [10.499, 6.681, 6.336], [5.989, 3.708, 5.613], [3.532, 2.809, 10.869], [2.398, 7.985, 10.659], [3.377, 1.341, 7.553], [1.248, 1.609, 11.166], [1.363, 6.176, 7.076], [1.689, 9.188, 17.36], [5.959, 2.256, 6.363], [6.863, 0.923, 14.735], [1.162, 3.162, 7.439], [6.44, 9.789, 7.321], [10.086, 10.19, 10.81], [1.142, 7.004, 10.168], [8.447, 2.84, 11.334], [8.837, 1.728, 7.584], [5.156, 6.067, 6.243], [8.263, 9.516, 9.139], [6.666, 4.734, 7.983], [5.213, 7.354, 9.441], [0.369, 0.492, 11.982], [4.788, 8.552, 5.697], [5.32, 1.736, 12.58], [4.458, 6.268, 10.368], [4.737, 2.256, 7.463], [6.118, 2.661, 10.219], [1.644, 3.34, 8.995], [6.424, 5.077, 6.389], [5.585, 0.646, 13.735], [4.28, 0.473, 14.621], [1.737, 5.793, 11.16], [1.331, 5.037, 14.938], [8.926, 6.031, 8.254], [8.643, 1.626, 9.191], [3.774, 10.405, 6.969], [5.054, 2.906, 11.447], [9.162, 8.966, 10.391], [4.245, 7.67, 8.2], [7.83, 5.786, 5.888], [5.514, 8.642, 10.518], [1.404, 4.589, 6.752], [1.015, 10.012, 13.04], [9.135, 2.75, 12.759], [8.938, 6.659, 6.743], [8.978, 0.225, 6.971], [0.613, 8.747, 16.278], [2.813, 1.052, 9.05], [0.701, 2.448, 15.403], [2.269, 2.224, 10.054], [9.641, 1.212, 12.87], [3.165, 6.645, 11.337], [7.087, 0.463, 10.929], [8.029, 9.513, 7.529], [5.718, 8.048, 17.737], [8.884, 1.835, 23.632], [3.636, 9.668, 22.531], [0.137, 8.229, 24.056], [5.385, 1.833, 23.633], [-0.004, 1.851, 17.282], [8.884, 7.084, 23.631], [3.727, 9.697, 20.471], [1.886, 8.552, 22.239], [7.134, 9.671, 22.535], [1.885, 7.081, 23.628], [3.41, 4.576, 20.416], [0.132, 5.789, 23.998], [0.135, 4.418, 22.53], [8.435, 6.212, 19.944], [7.13, 5.791, 24.005], [1.862, 10.55, 19.89], [0.063, 9.797, 20.516], [7.136, 2.983, 24.058], [9.455, 0.22, 18.052], [5.385, 3.304, 22.243], [5.321, 10.671, 18.648], [7.136, 8.233, 24.059], [3.634, 8.23, 24.057], [7.134, 4.421, 22.533], [0.519, 4.697, 20.345], [6.693, 6.517, 16.516], [5.341, 1.458, 20.066], [5.364, 3.211, 19.116], [1.885, 3.301, 22.238], [3.633, 2.98, 24.057], [3.899, 7.0, 17.455], [7.13, 0.542, 24.007], [8.873, 0.582, 22.048], [9.304, 3.178, 18.084], [7.948, 5.577, 18.029], [0.137, 2.98, 24.056], [1.88, 0.577, 22.046], [1.623, 6.583, 19.905], [7.187, 9.788, 20.394], [4.066, 7.118, 19.625], [1.81, 3.239, 19.673], [1.741, 8.606, 18.912], [4.756, 6.636, 15.672], [8.061, 7.533, 15.676], [0.136, 9.668, 22.53], [8.884, 8.556, 22.243], [5.38, 0.581, 22.047], [0.132, 0.539, 24.0], [3.635, 4.419, 22.53], [1.882, 5.827, 22.046], [1.712, 0.302, 17.726], [9.334, 4.389, 15.323], [5.385, 7.081, 23.632], [5.379, 5.83, 22.045], [5.219, 5.318, 19.847], [0.479, 1.699, 19.76], [5.259, 5.427, 17.884], [3.635, 0.538, 24.003], [6.749, 2.404, 16.687], [5.386, 8.554, 22.244], [3.233, 1.73, 19.898], [8.873, 5.831, 22.046], [7.393, 3.414, 18.372], [8.915, 0.434, 19.863], [8.885, 3.306, 22.243], [1.885, 1.832, 23.63], [5.496, 8.776, 19.576], [3.635, 5.788, 24.002], [2.165, 6.039, 18.115], [7.204, 4.565, 20.356], [-0.294, 7.003, 19.518], [8.822, 1.476, 15.906], [6.743, 6.127, 12.506], [-0.179, 6.307, 16.783], [7.945, 3.313, 13.752], [3.967, 1.59, 16.908], [3.764, 4.627, 14.302], [8.075, 4.193, 14.807], [9.196, 9.687, 14.746], [5.966, 9.723, 12.912], [6.999, 4.91, 15.211], [7.446, 1.885, 19.737], [-0.071, 3.664, 13.096], [7.492, 1.629, 15.803], [2.959, 8.862, 14.065], [3.146, 8.767, 16.758], [1.714, 3.068, 17.779], [6.745, 7.147, 20.059]]}, "run_times": ["melt and quench of 2 cells with the learned potential PET-MAD, 64 runs (161 atoms): 2,412 to 5,776 s each on 4 vCPUs (AMD EPYC, Intel Xeon).", "r²SCAN relaxation, 127 runs (161 atoms): 145 to 1,361 s each on 16 vCPUs (AMD EPYC, Intel Xeon).", "HSE06 single point, 4 runs (161 atoms): 415 to 1,049 s each on 16 vCPUs (AMD EPYC, Intel Xeon)."]}